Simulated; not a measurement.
{"formula": "CsOH·2H2O", "space_group": "Pca2_1", "property": "point defect", "of": {"defect": "Cl on O's site", "site": ["O", "4a", 0.197, 0.1921, 0.6934]}, "method": {"name": "HSE06 supercell at one k-point, with the atoms held where r²SCAN left them after a search in PBEsol, and corrected for its size", "program": "VASP 6.6.1, with our DFT code for the band gap and the permittivities, and pydefect 0.10.1 for the correction"}, "notes": ["Only the nearest neighbours are listed, so longer bonds may be left out.", "The remaining notes are on the crystal's structure and ground state.", "The gap in r²SCAN is typically 20 to 30% too narrow, by our tests."], "caution": "Some of these results are doubtful; see the notes after them.", "structure": {"cell": {"a": 13.205, "b": 6.745, "c": 9.038}, "sites": [["Cs", "4a", 0.0797, 0.0623, 0], ["Cs", "4a", 0.154, 0.4028, 0.3882], ["O", "4a", 0.0093, 0.3114, 0.6728], ["O", "4a", 0.0597, 0.6843, 0.7395], ["O", "4a", 0.1255, 0.5251, 0.0047], ["O", "4a", 0.1448, 0.8955, 0.3614], ["O", "4a", 0.197, 0.1921, 0.6934], ["O", "4a", 0.2287, 0.8069, 0.6252], ["H", "4a", 0.0341, 0.7507, 0.2454], ["H", "4a", 0.0439, 0.5447, 0.7108], ["H", "4a", 0.0719, 0.5864, 0.0708], ["H", "4a", 0.108, 0.5795, 0.9071], ["H", "4a", 0.1267, 0.7213, 0.692], ["H", "4a", 0.1232, 0.2265, 0.686], ["H", "4a", 0.1777, 0.8663, 0.4588], ["H", "4a", 0.1962, 0.8669, 0.2844], ["H", "4a", 0.2051, 0.0529, 0.6644], ["H", "4a", 0.2246, 0.707, 0.0889]], "relaxed_in": "r²SCAN", "starting_structure": "a measured one from the Crystallography Open Database"}, "values": {"host_band_gap_eV": 6.43, "stable_charges": [1, -1], "transition_levels": [{"charges": "+1/-1", "above_valence_band_eV": 4.73, "below_conduction_band_eV": 1.7}]}, "ground_state": {"method": "r²SCAN", "program": "our DFT code", "energy_above_hull_meV_per_atom": 0, "magnetic_order": "none"}, "notes_on_the_results": {"notes": ["Charges from +1 to −1 were calculated, in a supercell of 144 atoms whose images lie 11.3 Å apart. There, at one mean-value k-point, away from Γ, VASP relaxed 14 defect structures with PBEsol, and then, with r²SCAN, the best at each charge that the defect held. A relaxation stops, often at its first step in the second functional, once it is predicted to gain under 4 meV more in the first or 8 meV in the second, and that gain is counted. One that runs out of steps may have up to 50 meV left. The size correction (after Kumagai and Oba) uses a static permittivity of 6.6 to 10.0 by axis. Of three sites it is on the one that is lowest at a charge of +1, by 0.15 and 0.27 eV in PBEsol. Its other charges were started only there, and on another site its levels may differ. Of the six sites that O has, only three were calculated.", "VASP then ran HSE06 on four of the defect's structures and on the perfect cell, with the atoms held. Those are the states that were stable in r²SCAN or might become so, and the hybrid hasn't tested any other charge. The valence-band top is the perfect cell's highest level, moved by r²SCAN's step from its k-point to the true top, and the gap of 6.4 eV is HSE06's by our DFT code.", "As the Fermi level rises through the gap, the defect's charge goes from +1 to −1. (+1/−1) lies 4.73 eV above the valence-band top and 1.70 eV below the conduction-band bottom. It takes more than one electron at once (negative U), and there the charge 0 lies 1.60 eV higher by a hydrogen-like estimate.", "Counting from the valence-band top, the study from r²SCAN's energies, in the same gap, has (+1/−1) at 4.58 eV.", "At a charge of +1, it has 3 H at 2.01 to 2.24 Å, where O had 2 H at 0.99 Å, and lies 0.3 Å off the site, and one H atom has moved 1.3 Å away from the defect's site. At a charge of −1, it has 5 H at 2.51 to 3.30 Å and 4 Cs at 3.07 to 3.37 Å, where O had 5 H at 0.98 to 3.46 Å and 4 Cs at 3.00 to 3.54 Å, and lies 0.4 Å off the site, and one H atom has moved 2.4 Å away from the defect's site.", "HSE06 often makes so wide a gap too narrow, by a few tenths of an eV or, in the widest, by over 2 eV, so levels may lie further from one edge or both than is given, and one just inside the true gap may be missed."], "on_the_method": {"known_error": "Twenty donors' levels were 0.13 eV from measured ones on average, but the eight deeper than 0.1 eV were 0.3 off and the worst 1.2."}}, "run_times": {"this_property": ["Our DFT code, r²SCAN single point (72 atoms, 12 k-points): 23 s on 16 vCPUs (Intel Xeon).", "Our DFT code, HSE06 single point (72 atoms, 8 k-points): 76 s on 32 vCPUs (AMD EPYC).", "Our DFT code, r²SCAN single point with band energies (72 atoms, 32 k-points, bands at 4 k-points): 21 s on 16 vCPUs (Intel Xeon).", "Our DFT code, r²SCAN DFPT Γ-point phonons, permittivity and Born charges with their ground state (72 atoms, 12 k-points, further k-points of its own for the field's response): 4.8 min on 16 vCPUs (Intel Xeon).", "pydefect, finite-size charge corrections, 24 runs: 2 to 6 s each on 4 vCPUs (AMD EPYC), summing to 71 s.", "Its runs, timed or not, include those on the perfect crystal, and the semilocal search for the defect's structures."]}}